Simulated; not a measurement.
{"formula": "Fr2TlScF6", "space_group": "Fm-3m", "property": "spin–orbit splittings at the band edges", "method": {"name": "r²SCAN with spin–orbit coupling", "program": "dft", "known_error": "In our tests on 11 semiconductors with no atom heavier than tellurium, r²SCAN's split-off energies were typically 5% under the measured ones (in Carrier and Wei, arXiv:cond-mat/0403409), while its gaps are usually too narrow, and its spin splittings have had only one test against measurement (Sakano et al., arXiv:1205.3005)."}, "notes": ["The bands, and so the gap, were made self-consistent with spin–orbit coupling, with no atom moved.", "The crystal has an inversion, which with time reversal keeps every level twofold, so no band's spins are split.", "Coordinates of k are in the reciprocal axes of the conventional cell.", "The remaining notes are on the crystal's structure and ground state.", "Nearly all the compounds of Fr from which the hull is built are copies of like elements' compounds, so a missing competing phase is likelier than usual.", "The gap of a halide in r²SCAN is typically 25 to 35% too narrow, by our tests.", "With spin–orbit coupling a gap in r²SCAN is usually too narrow, so it needn't be nearer the real one than the gap without."], "structure": {"cell": {"a": 9.441}, "sites": [["Fr", "8c", 0.25, 0.25, 0.25], ["Tl", "4a", 0, 0, 0], ["Sc", "4b", 0.5, 0.5, 0.5], ["F", "24e", 0.2858, 0, 0]], "relaxed_in": "r²SCAN", "starting_structure": "a guess, made by putting other elements into another crystal's structure, with its cell estimated from like compounds, by learned potentials and a fit to DFT's volumes"}, "values": {"r²SCAN_gap_without_the_coupling_eV": 5.56, "r²SCAN_gap_with_the_coupling_eV": 5.21, "valence_top_at": "L", "conduction_bottom_at": "near k = (0.45, 0, 0)", "valence_spin_splitting_meV": 0, "valence_spin_splitting_coefficient_α_eV_Å": 0, "conduction_spin_splitting_meV": 0, "conduction_spin_splitting_coefficient_α_eV_Å": 0}, "ground_state": {"method": "r²SCAN", "program": "dft", "energy_above_hull_meV_per_atom": 0, "magnetic_order": "none"}, "notes_on_the_results": {"notes": ["Without the coupling, neither edge is a threefold level that lies clear of the other bands, so no split-off energy is given."]}, "run_times": {"this_property": ["r²SCAN+SOC single point with band energies (10 atoms, 4×4×4 k-mesh, with a search for the band edges over many further k-points): 58 s on 16 vCPUs (Intel Xeon)."]}}